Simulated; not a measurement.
{"formula": "Be5Te3Se2", "space_group": "I-4m2", "property": "point defect", "of": {"defect": "Sb on Te's site", "site": ["Te", "2c", 0, 0.5, 0.25]}, "method": {"name": "HSE06 supercell at one k-point, with the atoms held where r²SCAN left them after a search in PBEsol, and corrected for its size", "program": "VASP 6.6.1, with our DFT code for the band gap and the permittivities, and pydefect 0.10.1 for the correction", "known_error": "Only two deep acceptors' levels were checked, which were 0.06 and 0.13 eV deeper than measured; it binds localised holes less deeply than our study in r²SCAN, by up to 2 eV in the widest gaps."}, "notes": ["Each charge's spin was chosen at a k-point that splits degenerate levels, and in PBEsol unless another came close there, so a higher one may be the true one. Only the nearest neighbours are listed, so longer bonds may be left out.", "The remaining notes are on the crystal's structure and ground state.", "The gap in r²SCAN is typically 20 to 30% too narrow, by our tests.", "With spin–orbit coupling a gap in r²SCAN is usually too narrow, so it needn't be nearer the real one than the gap without."], "caution": "Some of these results are doubtful; see the notes after them.", "structure": {"cell": {"a": 3.871, "c": 27.197}, "sites": [["Be", "2a", 0, 0, 0], ["Be", "4e", 0, 0, 0.1968], ["Be", "4e", 0, 0, 0.4098], ["Te", "2c", 0, 0.5, 0.25], ["Te", "4f", 0, 0.5, 0.6437], ["Se", "4f", 0, 0.5, 0.0451]], "relaxed_in": "r²SCAN", "starting_structure": "a calculated one, made by putting other elements into a structure from the Materials Project or the Crystallography Open Database and relaxing it with the learned potential PET-OMat"}, "values": {"host_band_gap_eV": 2.66, "stable_charges": [0, -1], "further_charges_may_be_stable": true, "transition_levels": [{"charges": "0/-1", "above_valence_band_eV": 0.62, "below_conduction_band_eV": 2.03}]}, "ground_state": {"method": "r²SCAN", "program": "our DFT code", "energy_above_hull_meV_per_atom": 34, "magnetic_order": "none"}, "notes_on_the_results": {"notes": ["Charges from +3 to −1 were calculated, in a supercell of 90 atoms whose images lie 11.6 Å apart. There, at one mean-value k-point, away from Γ, VASP relaxed 15 defect structures with PBEsol, and then, with r²SCAN, the best at each charge that the defect held. A relaxation stops, often at its first step in the second functional, once it is predicted to gain under 4 meV more in the first or 8 meV in the second, and that gain is counted. One that runs out of steps may have up to 50 meV left. The size correction (after Kumagai and Oba) uses a static permittivity of 8.0 to 8.2 by axis. Of two sites it is on the one that is lowest at a charge of −1, by 0.02 eV in PBEsol. Its other charges were started only there, and on another site its levels may differ.", "VASP then ran HSE06 on five of the defect's structures and on the perfect cell, with the atoms held. Those are the states that were stable in r²SCAN or might become so, and the hybrid hasn't tested any other charge. The valence-band top is the perfect cell's highest level, moved by r²SCAN's step from its k-point to the true top, and the gap of 2.7 eV is HSE06's by our DFT code. These values leave out spin–orbit coupling, which narrows the ground state's gap by 0.27 eV.", "A charge of +1 isn't counted, since its last carriers are probably the band's own, which only so small a cell holds near the defect.", "As the Fermi level rises through the gap, the defect's charge seems to go from +1 to 0, then −1. (+1/0) isn't settled, and came out 0.01 eV above the valence-band top and 2.64 eV below the conduction-band bottom. (0/−1) lies 0.62 eV above the valence-band top and 2.03 eV below the conduction-band bottom.", "Counting from the valence-band top, the study from r²SCAN's energies, in the same gap, has (0/−1) at 0.85 eV. That study's energy at a charge of 0 isn't plain r²SCAN's, whose self-interaction tends to spread a carrier. The trapped hole's energy is taken from its orbital, as calculated in the same structure without that carrier.", "At a charge of −1, it has 4 Be at 2.37 Å, where Te had 4 Be at 2.42 Å. At a charge of 0, with one unpaired electron and 33% of the atoms' spin on one Sb, it has 4 Be at 2.38 to 2.51 Å, where Te had 4 Be at 2.42 Å. At a charge of +1, with two unpaired electrons, it has 4 Be at 2.43 to 2.48 Å, where Te had 4 Be at 2.42 Å.", "With self-interaction taken out, the study in r²SCAN traps a hole 0.85 eV from the valence-band top, at a charge of 0. Methods can differ by half an eV or more on such a carrier, even on one structure.", "No starting structure put a second hole into the first one's distortion, so a state with two may lie lower than any here, which would deepen its level or add one.", "HSE06 often makes so wide a gap too narrow, by a few tenths of an eV or, in the widest, by over 2 eV, so levels may lie further from one edge or both than is given, and one just inside the true gap may be missed."]}, "run_times": {"this_property": ["Our DFT code, r²SCAN single point (10 atoms, 49 k-points): 9 s on 4 vCPUs (AMD EPYC).", "Our DFT code, HSE06 single point with band energies (10 atoms, 49 k-points, bands at 3 k-points): 67 s on 16 vCPUs (AMD EPYC).", "Our DFT code, r²SCAN single point with band energies (10 atoms, 144 k-points, bands at 4 k-points): 11 s on 4 vCPUs (AMD EPYC).", "Our DFT code, r²SCAN DFPT Γ-point phonons, permittivity and Born charges with their ground state (10 atoms, 81 k-points, further k-points of its own for the field's response): 34 s on 16 vCPUs (AMD EPYC).", "pydefect, finite-size charge corrections, 27 runs: 2 to 6 s each on 4 vCPUs (AMD EPYC), summing to 85 s.", "Its runs, timed or not, include those on the perfect crystal, and the semilocal search for the defect's structures."]}}